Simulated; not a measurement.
{"formula": "GeO2", "space_group": "Cc", "property": "large polarons", "method": {"name": "r²SCAN, by Fröhlich's model and Feynman's solution of it, from the band masses, the Born charges and the vibrations at Γ", "program": "dft", "known_error": "In our tests on six simple semiconductors and halides, the electrons' coupling lay within 20% of the value that follows from measurements in five (listed by Devreese, arXiv:cond-mat/0004497) and was half of it in CuCl (whose measured phonon we took from memory), and holes, edges of d or f bands and compounds of Pb, Bi or Po weren't tested."}, "notes": ["Masses are in electron masses, at the polar phonons' energy from each band edge, and α is the Fröhlich coupling. The model leaves out short-range forces, which can trap a carrier whatever its α.", "Here k is in the reciprocal vectors of the cell that is given.", "The remaining notes are on the crystal's structure and ground state.", "The gap in r²SCAN is typically 20 to 30% too narrow, by our tests."], "caution": "Some of these results are doubtful; see the notes after them.", "structure": {"cell": {"a": 5.12, "b": 8.881, "c": 8.526, "beta": 91.7}, "sites": [["Ge", "4a", 0, 0.1197, 0], ["Ge", "4a", 0.0051, 0.2192, 0.627], ["O", "4a", 0.3322, 0.1265, 0.0503], ["O", "4a", 0.3347, 0.2683, 0.6339], ["O", "4a", 0.404, 0.3148, 0.3158], ["O", "4a", 0.4158, 0.43, 0.0037]], "relaxed_in": "r²SCAN", "starting_structure": "a calculated one from the Alexandria database"}, "values": {"electron_frohlich_coupling": 1.91, "electron_polaron_binding_meV": 130, "electron_polaron_mass_m_e": 0.69, "hole_frohlich_coupling": null, "hole_polaron_binding_meV": null, "hole_polaron_mass_m_e": null, "mean_longitudinal_polar_phonon_meV": 66}, "ground_state": {"method": "r²SCAN", "program": "dft", "energy_above_hull_meV_per_atom": 90, "magnetic_order": "none"}, "notes_on_the_results": {"notes": ["ε∞ is 2.61 and ε₀ is 5.00, and 1/ε∞ − 1/ε₀, as a mean over directions, is 0.182. The longitudinal polar modes that screen most lie between 38 and 124 meV. One mean stands for them only roughly.", "Electrons, at Γ: the conductivity mass is 0.48, and α uses ⟨√m⟩² = 0.48. Summed over the polar modes, α is 1.91, and with a mean phonon of 66 meV the length √(ħ/2mω) is 10.9 Å. The polaron is bound by 130 meV, and its mass is 0.69.", "Holes, at a point near k = (0.44, 0.08, 0.03): the conductivity mass is 5.0, and α uses ⟨√m⟩² = 10. Summed over the polar modes, α is 8.79, and with a mean phonon of 65 meV the length √(ħ/2mω) is 2.4 Å. The polaron is bound by 725 meV, and its mass is 4000. With the band's anisotropy, the coupling is taken to add to the polaron's mass as α = 15.00 would in a round band. By direction and band, the masses run from about 1.8 to 65 or more, so one mass stands for them only roughly. The polaron's binding and mass are unsure, since so strongly coupled a carrier may well trap itself and hop, which a large polaron's model doesn't describe. None of these numbers for the holes counts as a value, since in r²SCAN another valley at a point near k = (0, 0.46, 0), or a flat stretch of the band, lies within 0.05 eV of their edge, and the model leaves that out.", "The stiffness against its softest strain is too small, or too uncertain, to tell whether the structure is mechanically stable.", "The remaining notes are on the crystal's structure and ground state.", "The crystal lies 90 meV per atom above another structure of this formula, one from the Materials Project in space group P4_2/mnm."]}, "run_times": {"this_property": ["r²SCAN DFPT Γ-point phonons, permittivity and Born charges with their ground state (12 atoms, 48 k-points, further k-points of its own for the field's response): 31 s on 16 vCPUs (Intel Xeon).", "r²SCAN single point with band energies, 2 runs (12 atoms, 48 k-points): 17 s (bands at 105 k-points) and 25 s (bands at 392 k-points) on 16 vCPUs (Intel Xeon).", "r²SCAN single point with band energies, 3 runs (12 atoms, 48 k-points): from 4 s (bands at 1 k-point) to 5 s (bands at 10 k-points) on 4 vCPUs (AMD EPYC), summing to 14 s.", "Together these used 20 vCPU-minutes."]}}